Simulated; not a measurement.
{"material": "AlN with Mg on 16.7% of the cation sites and Si on 16.7% of the cation sites, as a (0001) film at -2% biaxial strain", "series": ["AlN with 8 Mg on cation sites and 8 X on cation sites, in a cell of 48 formula units, as a film at -2% strain: the element X changes", "AlN with n Mg on cation sites and n Si on cation sites, in a cell of 48 formula units, as a film at -2% strain: the number n changes", "AlN with 8 Mg on cation sites and 8 Si on cation sites, in a cell of 48 formula units, as a film: the strain changes", "AlN with 8 X on cation sites and 8 Si on cation sites, in a cell of 48 formula units, as a film at -2% strain: the element X changes"], "method": "Plane-wave PAW DFT in our DFT code, with static nuclei, in a neutral periodic cell of 48 formula units, Al32Mg8Si8N48. Structures were searched with the learned potential PET-MAD, which also proposed the steps, and relaxed on r²SCAN+rVV10's forces at the k-point (¼, ¼, ¼). Values in r²SCAN, PBEsol and LDA are each relaxed again in that functional, on its own lattice, and HSE06's are single points on the r²SCAN+rVV10 structures. Energies, gaps and charges are taken on four k-points that include Γ, after a search for lower electronic states, which also tries spin in the main method, and in the others if the gap is narrow. A gap is between the last filled and the first empty level there, a defect's included. The smooth cutoff is centred at 570 eV, or 510 eV in HSE06. The film is a bulk cell with no surfaces, whose plane is held at this strain from the same composition's stress-free wurtzite phase (positive is tensile). Its height is free. The cations are in one fixed quasi-random arrangement. Coordinations are Hoppe's effective ones, with their weighted bond lengths. The layered structure is the wurtzite's own cell, relaxed with each column's mean buckling held at zero, so it needn't be a minimum. Two cells' levels are lined up by the mean electrostatic potential at their N atoms. There is no vibrational, surface or interface energy.", "known_errors": ["The checks against measurements give mean differences, for r²SCAN+rVV10 unless another method is named. Our marks were set beforehand. A value's is in brackets, and changes between compositions or stresses have to be within 50% of their size, with 80% going the right way.", "The lattice constant a, against AlScN and GaScN films: 0.8% off on 13 values (mark 1%); the changes are 31% off; 9 of 9 go the right way. This met our marks.", "The ratio c/a, against AlScN, AlBN, GaScN and ZnMgO films: 0.9% off on 20 values (mark 1.5%); the changes are 33% off; 12 of 12 go the right way. This met our marks.", "The HSE06 gap, against AlScN, AlBN, AlYN and ZnMgO films: 12% off on 13 values (mark 10%); the changes are 39% off; 7 of 8 go the right way. This missed our marks.", "The dopant's share past which rock salt is lower than wurtzite, against where it first appears in films: 33% off on 4 values (mark 25%). This missed our marks. It's 49% against 35 to 40% in AlScN, 37% against 58% in ZnMgO, and 19% against 30% in AlCrN.", "Other dopants weren't checked, nor the effects of vacancies or strain.", "VASP's r²SCAN+rVV10 differs by 1% on 7 energies (of 339 meV per formula unit on average).", "In undoped crystals, on 33 energies (of 350 meV per formula unit on average), the differences from the RPA are 3% for r²SCAN+rVV10, 5% for r²SCAN, 9% for PBEsol, 6% for LDA and 4% for HSE06.", "A doped cell's stress-free phases are searched twice, the second time harder. So a lower form may remain.", "Another quasi-random arrangement of the dopants changed 36 energies between phases by 5% on average, and 27 meV per formula unit at most."], "energy_over_the_wurtzite_phase_meV_per_formula_unit": {"layered hexagonal (held flat)": {"r²SCAN+rVV10": 577.0, "r²SCAN": 575.5, "PBEsol": 541.1, "LDA": 554.8, "HSE06": 574.4, "methods_agree_on_the_sign": "yes"}}, "lowest_of_these": {"r²SCAN+rVV10": "wurtzite", "r²SCAN": "wurtzite", "PBEsol": "wurtzite", "LDA": "wurtzite", "HSE06": "wurtzite"}, "changes": {"from": "AlN with Mg on 16.7% of the cation sites and Si on 16.7% of the cation sites, as a (0001) film at 0% biaxial strain", "the layered hexagonal (held flat) phase's energy over the wurtzite phase's, in meV per formula unit": {"r²SCAN+rVV10": 143.3, "r²SCAN": 136.6, "PBEsol": 145.7, "LDA": 153.8, "HSE06": 142.0, "methods_agree_on_the_sign": "yes"}, "the wurtzite phase's gap, in eV": {"r²SCAN+rVV10": 0.12, "r²SCAN": 0.12, "PBEsol": 0.1, "LDA": 0.09, "HSE06": 0.12, "methods_agree_on_the_sign": "yes"}, "the wurtzite phase's last filled and first empty levels, in eV": {"HSE06": [0.03, 0.15]}}, "phases": {"wurtzite": {"search": "PET-MAD relaxed 17 starts, of which 17 kept this phase, and r²SCAN+rVV10 refined 1.", "r²SCAN+rVV10": {"a_A": 3.054, "c_A": 5.041, "c_over_a": 1.651, "mean_u": 0.3763, "least_and_most_buckling_of_a_column_A": [0.48, 0.73], "volume_per_cation_site_A3": 20.36, "by_element": {"Al": {"coordination": 3.9, "bond_A": 1.866, "bader_charge_e": 2.5}, "Mg": {"coordination": 3.9, "bond_A": 2.004, "bader_charge_e": 1.69}, "Si": {"coordination": 3.9, "bond_A": 1.756, "bader_charge_e": 3.16}, "N": {"coordination": 3.7, "bond_A": 1.853, "bader_charge_e": -2.48}}, "mean_stress_in_the_plane_GPa": -9.7}, "r²SCAN": {"a_A": 3.058, "c_A": 5.047}, "PBEsol": {"a_A": 3.063, "c_A": 5.056}, "LDA": {"a_A": 3.038, "c_A": 5.015}, "gap_eV": {"r²SCAN+rVV10": 3.61, "r²SCAN": 3.61, "PBEsol": 2.93, "LDA": 3.16, "HSE06": 4.42}}, "layered hexagonal (held flat)": {"r²SCAN+rVV10": {"a_A": 3.054, "c_A": 4.694, "c_over_a": 1.537, "mean_u": 0.5, "least_and_most_buckling_of_a_column_A": [0.0, 0.0], "volume_per_cation_site_A3": 18.96, "by_element": {"Al": {"coordination": 3.3, "bond_A": 1.786, "bader_charge_e": 2.52}, "Mg": {"coordination": 3.6, "bond_A": 1.924, "bader_charge_e": 1.7}, "Si": {"coordination": 3.3, "bond_A": 1.684, "bader_charge_e": 3.18}, "N": {"coordination": 3.3, "bond_A": 1.777, "bader_charge_e": -2.49}}, "mean_stress_in_the_plane_GPa": -39.9}, "r²SCAN": {"a_A": 3.058, "c_A": 4.752}, "PBEsol": {"a_A": 3.063, "c_A": 4.628}, "LDA": {"a_A": 3.038, "c_A": 4.564}, "gap_eV": {"r²SCAN+rVV10": 3.58, "r²SCAN": 3.51, "PBEsol": 2.98, "LDA": 3.25, "HSE06": 4.31}, "last_filled_and_first_empty_levels'_shifts_from_the_wurtzite_phase_eV": {"HSE06": [0.51, 0.4]}}}, "r²SCAN+rVV10_structure_of_the_wurtzite_phase": {"cell_A": [[9.162, 0.0, 0.0], [0.0, 10.579, 0.0], [0.0, 0.0, 10.082]], "fractional_positions": {"Al": "0.9978 0.9956 0.9984; 0.1692 0.2480 0.0021; 0.0024 0.1639 0.2496; 0.0010 0.9986 0.5013; 0.1694 0.2505 0.5029; 0.0017 0.1659 0.7489; 0.1662 0.4164 0.7444; 0.9949 0.6667 0.2501; 0.1676 0.9172 0.2493; 0.0023 0.5002 0.5051; 0.9994 0.6671 0.7478; 0.1647 0.9135 0.7481; 0.3313 0.1634 0.2474; 0.4974 0.4179 0.2511; 0.4974 0.2502 0.5013; 0.3317 0.5009 0.0053; 0.5008 0.7470 0.9953; 0.5033 0.9204 0.2534; 0.5037 0.7534 0.5004; 0.5025 0.9134 0.7507; 0.8368 0.2509 0.9973; 0.6657 0.1677 0.2505; 0.6651 0.0025 0.5011; 0.8350 0.2473 0.5009; 0.6637 0.1699 0.7473; 0.8350 0.4166 0.7472; 0.6680 0.4987 0.0001; 0.8289 0.9191 0.2552; 0.6661 0.4995 0.5016; 0.8324 0.7536 0.5033; 0.6684 0.6663 0.7489; 0.8337 0.9204 0.7503", "Mg": "0.1653 0.4131 0.2509; 0.3355 0.9974 0.9929; 0.3344 0.0001 0.5026; 0.3370 0.1655 0.7499; 0.5018 0.4175 0.7496; 0.3353 0.6727 0.7475; 0.6651 0.0037 0.9962; 0.8277 0.7535 0.9964", "Si": "0.0014 0.4993 0.9989; 0.1693 0.7446 0.9989; 0.1588 0.7504 0.4991; 0.4994 0.2552 0.0023; 0.3347 0.6641 0.2493; 0.3278 0.4971 0.5041; 0.8346 0.4174 0.2489; 0.6685 0.6660 0.2560", "N": "0.9977 0.9953 0.1888; 0.1643 0.2402 0.1841; 0.0016 0.1661 0.4364; 0.1713 0.4237 0.4486; 0.0021 0.0012 0.6859; 0.1567 0.2549 0.6864; 0.0030 0.1659 0.9390; 0.1586 0.4214 0.9453; 0.9813 0.5020 0.1774; 0.1739 0.7410 0.1838; 0.0052 0.6666 0.4377; 0.1555 0.8984 0.4333; 0.9989 0.5018 0.6898; 0.1538 0.7509 0.6690; 0.0174 0.6551 0.9440; 0.1542 0.8940 0.9400; 0.3342 0.9945 0.1986; 0.5021 0.2545 0.1826; 0.3329 0.1791 0.4305; 0.4896 0.4279 0.4385; 0.3314 0.9857 0.7010; 0.5102 0.2484 0.6774; 0.3446 0.1843 0.9516; 0.4984 0.4145 0.9588; 0.3406 0.5131 0.1922; 0.5019 0.7373 0.1991; 0.3216 0.6636 0.4318; 0.5115 0.9105 0.4342; 0.3243 0.4999 0.6719; 0.5143 0.7503 0.6783; 0.3242 0.6668 0.9524; 0.5039 0.9016 0.9327; 0.6681 0.0036 0.1977; 0.8334 0.2627 0.1898; 0.6677 0.1726 0.4348; 0.8374 0.4186 0.4245; 0.6686 0.0031 0.6878; 0.8357 0.2513 0.6882; 0.6594 0.1905 0.9394; 0.8451 0.4232 0.9412; 0.6754 0.5037 0.1983; 0.8212 0.7459 0.2038; 0.6680 0.6632 0.4290; 0.8340 0.9176 0.4419; 0.6815 0.5048 0.6811; 0.8357 0.7508 0.6895; 0.6559 0.6548 0.9347; 0.8415 0.9236 0.9290"}}, "run_times": ["one phase's search with PET-MAD, and its r²SCAN+rVV10 relaxations in our DFT code, 2 runs (96 atoms): 197 to 294 s each on 4 vCPUs (AMD EPYC).", "one phase's r²SCAN+rVV10 relaxations in our DFT code as a clamped film, with starts and steps from PET-MAD (96 atoms): 136 s on 8 vCPUs (AMD EPYC).", "one route's r²SCAN+rVV10 relaxations and elastic bands in our DFT code, with starts and steps from PET-MAD (96 atoms): 587 s on 8 vCPUs (AMD EPYC 9755).", "r²SCAN+rVV10 single points in our DFT code, with a search for lower electronic states and Bader charges (96 atoms): 262 s on 8 vCPUs (AMD EPYC 9755).", "the phases, bands and saddle relaxed again in r²SCAN, in our DFT code, with steps from PET-MAD (96 atoms): 701 s on 8 vCPUs (AMD EPYC 9755).", "r²SCAN single points in our DFT code, with a search for lower electronic states (96 atoms): 56 s on 8 vCPUs (AMD EPYC 9755).", "the phases, bands and saddle relaxed again in PBEsol, in our DFT code, with steps from PET-MAD (96 atoms): 488 s on 8 vCPUs (AMD EPYC 9755).", "PBEsol single points in our DFT code, with a search for lower electronic states (96 atoms): 64 s on 8 vCPUs (AMD EPYC 9755).", "the phases, bands and saddle relaxed again in LDA, in our DFT code, with steps from PET-MAD (96 atoms): 977 s on 8 vCPUs (AMD EPYC 9755).", "LDA single points in our DFT code, with a search for lower electronic states (96 atoms): 44 s on 8 vCPUs (AMD EPYC 9755).", "HSE06 single points in our DFT code, with a search for lower electronic states (96 atoms): 24 s on one H100."]}